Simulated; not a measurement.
{"formula": "CdCo3P8O24", "space_group": "C2", "property": "orbital make-up of the electronic states", "method": {"name": "r²SCAN+U (U = 2.3 eV on Co), with Löwdin's projections of the states", "program": "our DFT code", "known_error": "In our tests on eleven compounds of Cr to Ni, VASP's U, which acts on other orbitals than our DFT code's, gave the d states 1 to 9 points more of the valence edge, in one made the lowest empty state another band's, and moved the d states' centre up by up to 0.4 eV and the anion's p down by up to 0.6 in the five where those were compared, while another choice of orbitals often changes a share by 10 to 60% of itself."}, "notes": ["Our DFT code projects the states on free atoms' orbitals, made orthogonal by Löwdin's method, and our own script averages over energy, so counts and shares are approximate.", "A shell's centre is the mean energy of the middle 80% of its filled states, over all its element's atoms, and its marks are the means around their 10% and 90% points. Its count includes its share of the bonds, so a formally empty shell has one too.", "In our tests against measurement (in arXiv:1505.05245 and arXiv:2007.11150), r²SCAN put the d states of Zn and Cd 1.6 to 3.2 eV too high.", "Energies are from the valence-band top, and states are counted down to −12 eV, or −17 for Cd 4d. A shell may have gaps between its marks, so its centre is a mean and needn't be a level. Weight in a distant band can pull a mark far out, and the centre too.", "The U lowers the filled states of the shell that it acts on and raises the empty ones, so these figures depend on its size.", "The shares of the highest filled and the lowest empty state are means over any states that are degenerate with them. Those within 0.3 eV can differ, since a flatter band nearby can outweigh that state.", "The rest of the states lies in shells that aren't named, such as most elements' outer s, or in no orbital, as between the atoms. Most metals' empty p shells aren't projected on, so their neighbours' counts and shares take in part of that weight.", "The remaining notes are on the crystal's structure and ground state.", "In our tests on oxides, the gap in r²SCAN with a U missed measured ones by 0.5 eV on average, and was about as often too wide as too narrow.", "r²SCAN+U can choose the wrong magnetic order, or give one to a crystal that really has none."], "caution": "Some of these results are doubtful; see the notes after them.", "values": {"filled_shells": {"Cd 4d": {"electrons_per_atom": 9.9, "centre_eV": -6.17, "lower_mark_eV": -7.5, "upper_mark_eV": -3.6}, "Co 3d": {"electrons_per_atom": 7.1, "centre_eV": -2.22, "lower_mark_eV": -5.3, "upper_mark_eV": -0.2}, "P 3p": {"electrons_per_atom": 1.1, "centre_eV": -6.5, "lower_mark_eV": -10.5, "upper_mark_eV": -2.5}, "O 2p": {"electrons_per_atom": 5.0, "centre_eV": -3.88, "lower_mark_eV": -7.8, "upper_mark_eV": -1.4}}, "shares_within_0.3_eV_of_the_valence_band_top_percent": {"Co 3d": 79, "O 2p": 19, "P 3p": 1, "the rest": 1}, "shares_within_0.3_eV_of_the_conduction_band_bottom_percent": {"Co 3d": 95, "O 2p": 3, "P 3p": 1, "the rest": 1}, "shares_of_the_highest_filled_state_percent": {"Co 3d": 75, "O 2p": 23, "P 3p": 1, "the rest": 1}, "shares_of_the_lowest_empty_state_percent": {"Co 3d": 96, "O 2p": 2, "P 3p": 1, "the rest": 1}}, "structure": {"cell": {"a": 11.953, "b": 8.446, "c": 9.951, "beta": 118.51}, "sites": [["Cd", "2a", 0, 0.0029, 0], ["Co", "2b", 0, 0.8982, 0.5], ["Co", "4c", 0.2471, 0.7054, 0.7485], ["P", "4c", 0.0022, 0.218, 0.7163], ["P", "4c", 0.0134, 0.6802, 0.2322], ["P", "4c", 0.1885, 0.4447, 0.9387], ["P", "4c", 0.2001, 0.4524, 0.4553], ["O", "4c", 0.0321, 0.0732, 0.6576], ["O", "4c", 0.0493, 0.8181, 0.1718], ["O", "4c", 0.0468, 0.7065, 0.6659], ["O", "4c", 0.0546, 0.2066, 0.1772], ["O", "4c", 0.0755, 0.5652, 0.906], ["O", "4c", 0.0892, 0.3285, 0.4251], ["O", "4c", 0.129, 0.322, 0.7989], ["O", "4c", 0.1378, 0.5736, 0.3166], ["O", "4c", 0.198, 0.8684, 0.5662], ["O", "4c", 0.2119, 0.0347, 0.0813], ["O", "4c", 0.2282, 0.3684, 0.0876], ["O", "4c", 0.2365, 0.5306, 0.6022]], "relaxed_in": "r²SCAN+U (U = 2.3 eV on Co)", "starting_structure": "a calculated one from the Materials Project"}, "ground_state": {"method": "r²SCAN+U", "program": "our DFT code", "energy_above_hull_meV_per_atom": 3, "magnetic_order": "antiferromagnetic"}, "notes_on_the_results": {"notes": ["What a shell has below the lowest energy that is counted, as in the 2s bands of N, O and F, is left out, so its count can be short. That limit may run through a band here, so the marks and centres of P 3p may depend on it.", "The remaining notes are on the crystal's structure and ground state.", "The electrons with a U may settle in several states, and this is the lowest that a search found in this cell."]}, "run_times": {"this_property": ["Our DFT code, r²SCAN+U single point with density of states (72 atoms, 3×3×3 k-mesh, 252-point k-mesh for the density of states, spin-polarised): 12 min on 16 vCPUs (AMD EPYC)."]}}